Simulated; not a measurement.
{"formula": "RaSrTe2", "space_group": "R-3m", "property": "spin–orbit splittings at the band edges", "method": {"name": "r²SCAN with spin–orbit coupling", "program": "dft", "known_error": "In our tests on 11 semiconductors with no atom heavier than tellurium, r²SCAN's split-off energies were typically 5% under the measured ones (in Carrier and Wei, arXiv:cond-mat/0403409), while its gaps are usually too narrow, and its spin splittings have had only one test against measurement (Sakano et al., arXiv:1205.3005)."}, "notes": ["The bands, and so the gap, were made self-consistent with spin–orbit coupling, with no atom moved.", "The crystal has an inversion, which with time reversal keeps every level twofold, so no band's spins are split.", "Coordinates of k are in the reciprocal axes of the conventional cell.", "The remaining notes are on the crystal's structure and ground state.", "Nearly all the compounds of Ra from which the hull is built are copies of like elements' compounds, so a missing competing phase is likelier than usual.", "The gap in r²SCAN+rVV10 is typically 20 to 30% too narrow, by our tests.", "With spin–orbit coupling a gap in r²SCAN+rVV10 is usually too narrow, so it needn't be nearer the real one than the gap without."], "structure": {"cell": {"a": 4.9, "c": 24.118}, "sites": [["Ra", "3a", 0, 0, 0], ["Sr", "3b", 0, 0, 0.5], ["Te", "6c", 0, 0, 0.2432]], "relaxed_in": "r²SCAN+rVV10", "starting_structure": "a guess, made by putting other elements into another crystal's structure, with its cell estimated from like compounds, by learned potentials and a fit to DFT's volumes"}, "values": {"r²SCAN_gap_without_the_coupling_eV": 2.11, "r²SCAN_gap_with_the_coupling_eV": 1.84, "valence_top_at": "Γ", "conduction_bottom_at": "zone-boundary point k = (0, 0.5, 1)", "valence_split_off_energy_eV": 0.88, "valence_spin_splitting_meV": 0, "valence_spin_splitting_coefficient_α_eV_Å": 0, "conduction_spin_splitting_meV": 0, "conduction_spin_splitting_coefficient_α_eV_Å": 0}, "ground_state": {"method": "r²SCAN+rVV10", "program": "dft", "energy_above_hull_meV_per_atom": 16, "magnetic_order": "none"}, "notes_on_the_results": {"notes": ["Without the coupling, the valence edge at Γ has three levels within 39 meV. With it, the second pair of levels there lies 35 meV lower than the first, and the third 894 meV lower. That fits one threefold level which the crystal field has split, with a split-off energy of 876 meV, though the levels' orbitals weren't examined.", "Without the coupling, the conduction edge isn't a threefold level that lies clear of the other bands, so it gets no split-off energy."]}, "run_times": {"this_property": ["r²SCAN single point, 2 runs (4 atoms): 6 s (64 k-points) and 8 s (256 k-points) on 4 vCPUs (Intel Xeon).", "r²SCAN single point with band energies, 3 runs (4 atoms, 64 k-points): from 5 s (bands at 19 k-points) to 9 s (bands at 56 k-points) on 4 vCPUs (Intel Xeon), summing to 20 s.", "r²SCAN+SOC single point with band energies (4 atoms, 64 k-points, with a search for the band edges over many further k-points): 58 s on 16 vCPUs (Intel Xeon).", "Together these used 18 vCPU-minutes."]}}